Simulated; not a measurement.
{"formula": "Na2Ba6Mn2Ta2O17", "space_group": "P-3m1", "property": "Bader charges", "method": {"name": "r²SCAN+U (U = 1.7 eV on Mn), with Bader's analysis of the density", "program": "our DFT code", "known_error": "In our tests on over 100 crystals, our DFT code's and VASP's mean charges of an element differed by 0.01 e in the median, and by about 0.3 e at most, in perchlorates, where our DFT code's match a calculation with all the electrons."}, "notes": ["Sites are numbered by element in the order of the structure's list, and are given only where an element's atoms differ by 0.05 e or more.", "A Bader charge is not an oxidation state: in a salt it's usually smaller, and in an alloy it also counts how the atoms share the space.", "Our own script averages the atoms' charges, and gives any maximum of the density on a bond between two like atoms of a non-metal or metalloid to those atoms.", "The values leave out spin–orbit coupling.", "The remaining notes are on the crystal's structure and ground state.", "In our tests on oxides, the gap in r²SCAN with a U missed measured ones by 0.5 eV on average, and was about as often too wide as too narrow.", "r²SCAN+U can choose the wrong magnetic order, or give one to a crystal that really has none."], "caution": "The crystal's structure or ground state is in some doubt; see the notes after the results.", "structure": {"cell": {"a": 5.85, "c": 14.77}, "sites": [["Na", "2c", 0, 0, 0.2478], ["Ba", "1a", 0, 0, 0], ["Ba", "1b", 0, 0, 0.5], ["Ba", "2d", "1/3", "2/3", 0.1568], ["Ba", "2d", "1/3", "2/3", 0.6862], ["Mn", "2d", "1/3", "2/3", 0.396], ["Ta", "2d", "1/3", "2/3", 0.9147], ["O", "2d", "1/3", "2/3", 0.5087], ["O", "3e", 0.5, 0, 0], ["O", "6i", 0.1778, 0.8222, 0.3531], ["O", "6i", 0.1772, 0.8228, 0.8427]], "relaxed_in": "r²SCAN+U (U = 1.7 eV on Mn)", "starting_structure": "a calculated one from the Open Quantum Materials Database"}, "values": {"mean_charges_e": {"Na": 0.87, "Ba": 1.61, "Mn": 1.94, "Ta": 2.93, "O": -1.24}, "charges_of_unlike_sites_e": {"Ba1": 1.6, "Ba2": 1.66, "Ba3": 1.59, "Ba4": 1.61, "O1": -1.07, "O2": -1.4, "O3": -1.13, "O4": -1.34}, "mean_basin_volumes_Å3": {"Na": 7.3, "Ba": 23.3, "Mn": 7.6, "Ta": 8.9, "O": 14.7}}, "ground_state": {"method": "r²SCAN+U", "program": "our DFT code", "energy_above_hull_meV_per_atom": 0, "magnetic_order": "ferromagnetic", "kind_of_order_is_decided_in_this_method": false}, "notes_on_the_results": {"notes": ["The remaining notes are on the crystal's structure and ground state.", "The magnetic order is undecided, since the lowest states are too close to rank with confidence.", "The gap depends on the order: in r²SCAN+U and on the same k-points, another state, with opposed spins and no net moment, has a gap that is 0.11 eV wider."]}, "run_times": {"this_property": ["Our DFT code, r²SCAN+U single point with Bader charges (29 atoms, 192 k-points, spin-polarised): 91 s on 16 vCPUs (Intel Xeon)."]}}